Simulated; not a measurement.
{"formula": "Cs2SnICl3", "space_group": "I4mm", "property": "electric field gradients and quadrupole couplings", "method": {"name": "r²SCAN+rVV10", "program": "dft", "known_error": "In our tests on 74 crystals, 83 quadrupole couplings of various elements lay typically 10% from the measured ones, and within 25% four times in five, though small ones can be far off."}, "notes": ["The gradients are for atoms at rest. Vzz is the tensor's principal value of largest size. A coupling is the size of eQVzz/h, for the isotope's tabulated quadrupole moment Q (Stone, IAEA, INDC(NDS)-0833, 2021). A site's number counts its element's sites in the structure's order.", "Spin–orbit coupling is left out, which can move the gradients at and beside Sn and I. In our tests it moved some heavy elements' by next to nothing, and Bi's in Bi₂Se₃ by over half.", "The remaining notes are on the crystal's structure and ground state.", "The gap of a halide in r²SCAN+rVV10 is typically 25 to 35% too narrow, by our tests.", "With spin–orbit coupling a gap in r²SCAN+rVV10 is usually too narrow, so it needn't be nearer the real one than the gap without."], "structure": {"cell": {"a": 5.536, "c": 18.165}, "sites": [["Cs", "2a", 0, 0, 0], ["Cs", "2a", 0, 0, 0.2682], ["Sn", "2a", 0, 0, 0.6188], ["I", "2a", 0, 0, 0.7988], ["Cl", "2a", 0, 0, 0.4703], ["Cl", "4b", 0, 0.5, 0.1243]], "relaxed_in": "r²SCAN+rVV10", "starting_structure": "a calculated one from the Open Quantum Materials Database"}, "values": {"sites": {"Cs1": {"Vzz_1e21_V_per_m2": -3.0, "asymmetry": 0.0, "isotope": "133Cs", "quadrupole_coupling_size_MHz": 0.249, "highest_NQR_line_MHz": 0.053}, "Cs2": {"Vzz_1e21_V_per_m2": 2.04, "asymmetry": 0.0, "isotope": "133Cs", "quadrupole_coupling_size_MHz": 0.169, "highest_NQR_line_MHz": 0.036}, "Sn": {"Vzz_1e21_V_per_m2": -3.78, "asymmetry": 0.0}, "I": {"Vzz_1e21_V_per_m2": 10.1, "asymmetry": 0.0, "isotope": "127I", "quadrupole_coupling_size_MHz": 168, "highest_NQR_line_MHz": 50.4}, "Cl1": {"Vzz_1e21_V_per_m2": 7.07, "asymmetry": 0.0, "Vzz_axis": "along c (towards a neighbouring Sn)", "isotope": "35Cl", "quadrupole_coupling_size_MHz": 14.0, "highest_NQR_line_MHz": 6.98}, "Cl2": {"Vzz_1e21_V_per_m2": 9.61, "asymmetry": 0.15, "Vzz_axis": "at right angles to c (towards a neighbouring Sn)", "isotope": "35Cl", "quadrupole_coupling_size_MHz": 19.0, "highest_NQR_line_MHz": 9.52}}}, "ground_state": {"method": "r²SCAN+rVV10", "program": "dft", "energy_above_hull_meV_per_atom": 22, "magnetic_order": "none"}, "notes_on_the_results": {"notes": ["By Löwdin's projections, Cl1's p orbital along the axis of Vzz holds 1.72 electrons, and the two across it 1.89 each on average; Cl2's p orbital along the axis of Vzz holds 1.68 electrons, and the two across it 1.88 each on average. These counts move charge from anions to cations, so they compare only between sites with like neighbours, and to about 0.03 electron. In our tests an imbalance of under 0.2 electron followed the gradient poorly."]}, "run_times": {"this_property": ["r²SCAN+rVV10 single point with electric field gradients (7 atoms, 147 k-points): 28 s on 4 vCPUs (Intel Xeon).", "r²SCAN+rVV10 single point (7 atoms, 147 k-points): 31 s on 4 vCPUs (Intel Xeon).", "Together these used 3.9 vCPU-minutes."]}}